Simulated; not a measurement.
{"formula": "Ba2CdPuS5", "space_group": "Cmc2_1", "property": "orbital make-up of the electronic states", "method": {"name": "r²SCAN+rVV10, with Löwdin's projections of the states", "program": "our DFT code", "known_error": "In our tests on 61 crystals, our DFT code and VASP agreed within 0.05 eV on a centre and 1 point on a share nine times in ten, but another choice of orbitals often changes a share by 10 to 60% of itself, and typically moves a centre by 0.1 eV, or by 0.3 for an early metal's d and 0.7 for a metal's p."}, "notes": ["Our DFT code projects the states on free atoms' orbitals, made orthogonal by Löwdin's method, and our own script averages over energy, so counts and shares are approximate.", "A shell's centre is the mean energy of the middle 80% of its filled states, over all its element's atoms, and its marks are the means around their 10% and 90% points. Its count includes its share of the bonds, so a formally empty shell has one too.", "In our tests against measurement (in arXiv:1505.05245 and arXiv:2007.11150), r²SCAN put the d states of Zn and Cd 1.6 to 3.2 eV too high.", "Energies are from the valence-band top, and states are counted down to −12 eV, or −17 for Ba 5p, Cd 4d, Pu 6d and S 3p. A shell may have gaps between its marks, so its centre is a mean and needn't be a level. Weight in a distant band can pull a mark far out, and the centre too.", "In reality the 5f states of Pu are much changed by spin–orbit coupling and by correlation, which are left out, so their figures are only a rough guide.", "The shares of the highest filled and the lowest empty state are means over any states that are degenerate with them. Those within 0.3 eV can differ, since a flatter band nearby can outweigh that state.", "The rest of the states lies in shells that aren't named, such as most elements' outer s, or in no orbital, as between the atoms. Most metals' empty p shells aren't projected on, so their neighbours' counts and shares take in part of that weight.", "The empty d shell of Ba is projected on for the shares, and not for the counts.", "The d shells of Ba and Pu are wide enough to take in part of the neighbours' states, so their weight in the filled states can be too high.", "These states are calculated without spin–orbit coupling, which would split Ba 5p.", "The remaining notes are on the crystal's structure and ground state.", "A partly filled 5f shell has several states in r²SCAN, and a calculation can end in one that is up to 0.1 eV per atom above the lowest, with another gap and another ranking of the magnetic orders.", "r²SCAN puts the filled 5f levels of plutonium too high and the empty ones too low, so the real gap may be much wider than r²SCAN's.", "With spin–orbit coupling a gap in r²SCAN+rVV10 is usually too narrow, so it needn't be nearer the real one than the gap without.", "r²SCAN+rVV10 can choose the wrong magnetic order, or give one to a crystal that really has none."], "caution": "The crystal's structure or ground state is in some doubt; see the notes after the results.", "structure": {"cell": {"a": 4.188, "b": 17.796, "c": 12.817}, "sites": [["Ba", "4a", 0, 0.1092, 0], ["Ba", "4a", 0, 0.1283, 0.3767], ["Cd", "4a", 0, 0.4556, 0.2368], ["Pu", "4a", 0, 0.2078, 0.672], ["S", "4a", 0, 0.0578, 0.6297], ["S", "4a", 0, 0.2859, 0.036], ["S", "4a", 0, 0.3069, 0.3104], ["S", "4a", 0, 0.3551, 0.6848], ["S", "4a", 0, 0.4957, 0.915]], "relaxed_in": "r²SCAN+rVV10", "starting_structure": "a calculated one from the Alexandria database"}, "values": {"filled_shells": {"Ba 5p": {"electrons_per_atom": 6.0, "centre_eV": -11.87, "lower_mark_eV": -12.7, "upper_mark_eV": -10.7}, "Cd 4d": {"electrons_per_atom": 10.0, "centre_eV": -7.68, "lower_mark_eV": -8.0, "upper_mark_eV": -7.4}, "Pu 6d": {"electrons_per_atom": 2.4, "centre_eV": null, "lower_mark_eV": null, "upper_mark_eV": -1.4}, "Pu 5f": {"electrons_per_atom": 5.1, "centre_eV": -1.24, "lower_mark_eV": -2.2, "upper_mark_eV": -0.3}, "S 3p": {"electrons_per_atom": 5.0, "centre_eV": -1.7, "lower_mark_eV": -3.3, "upper_mark_eV": -0.6}}, "shares_within_0.3_eV_of_the_valence_band_top_percent": {"S 3p": 51, "Pu 5f": 43, "Ba 5d": 2, "Cd 4d": 1, "Pu 6d": 1, "the rest": 2}, "shares_within_0.3_eV_of_the_conduction_band_bottom_percent": {"Pu 5f": 79, "S 3p": 15, "Ba 5d": 2, "Pu 6d": 1, "the rest": 2}, "shares_of_the_highest_filled_state_percent": {"Pu 5f": 60, "S 3p": 37, "Ba 5d": 1, "the rest": 2}, "shares_of_the_lowest_empty_state_percent": {"Pu 5f": 85, "S 3p": 11, "Ba 5d": 2, "the rest": 2}, "other_spins_edge_below_the_valence_band_top_eV": 0.25, "other_spins_edge_above_the_conduction_band_bottom_eV": 1.34, "top_and_bottom_have_opposite_spins": false}, "ground_state": {"method": "r²SCAN+rVV10", "program": "our DFT code", "energy_above_hull_meV_per_atom": 3, "magnetic_order": "ferromagnetic"}, "notes_on_the_results": {"notes": ["Part of Pu 6d lies far down, among the s bands, which pull its lower mark down to −12.2 eV, and can pull its centre too, which comes out at −4.53 eV, so neither is given as a value.", "The highest energy at which Ba 5p holds most of the states is −11.60 eV, with no empty range between that and the next filled states.", "The remaining notes are on the crystal's structure and ground state.", "The ground state's moments on plutonium are the spins alone, without the orbital moments that spin–orbit coupling brings. The real moments on plutonium, and their order, may be quite different, or they may vanish."]}, "run_times": {"this_property": ["Our DFT code, r²SCAN+rVV10 single point with density of states, 2 runs (18 atoms, 147 k-points, 980-point k-mesh for the density of states, spin-polarised): 7.8 to 7.9 min each on 16 vCPUs (Intel Xeon).", "Of these, the runs added for the analysis of the shells (methods run: r²SCAN+rVV10) used 2.1 vCPU-hours.", "Of these, the runs added for the analysis of the band edges (methods run: r²SCAN+rVV10) used 2.1 vCPU-hours.", "A calculation may also rest on runs that weren't added for it."]}}